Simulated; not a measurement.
{"formula": "TiBr2F", "space_group": "Immm", "property": "effective masses", "method": {"name": "r²SCAN+U+rVV10 without spin–orbit coupling or phonons, as the bare bands' conductivity masses, averaged over each edge's carriers at 300 K", "program": "The DFT code and BoltzTraP2 26.3.1", "known_error": "We have no test on magnets, whose masses depend strongly on the functional and the U."}, "notes": ["The layers lie in the ab plane.", "A carrier's mass is the harmonic mean over directions.", "The distance to the next band is the least at one k-point, among the states within 0.1 eV of the edge.", "The masses are averaged over magnetic domains.", "The moments are held in their order, which a real crystal may have lost at 300 K. Another order, even of nearly the same energy, can halve or double a heavy mass.", "Values are capped at 50 mₑ. A heavier mass is only rough, and the interpolation's noise can make it far too light.", "These masses can depend strongly on the U, and with the same U two codes differed by a quarter in one of our tests. Real carriers in such a crystal may hop as small polarons, which are left out.", "The remaining notes are on the crystal's structure and ground state.", "In our tests on five chlorides and bromides, the gap in r²SCAN with a U was up to 1.5 eV too narrow. We have tested no fluoride, whose gap may be several eV too narrow.", "r²SCAN+U+rVV10 can choose the wrong magnetic order, or give one to a crystal that really has none.", "A U can give moments to a compound with one d electron that really has none, as it does the metal SrVO₃, and VO₂, whose ions really pair."], "caution": "The crystal's structure or ground state is in some doubt; see the notes after the results.", "values": {"electron_mass_mₑ": 2.8, "electron_masses_by_direction_mₑ": {"along b": 1.4, "along a": 2.8, "along c": "over 50"}, "electron_mass_within_layers_mₑ": 1.9, "electron_density_of_states_mass_mₑ": 4.4, "effective_density_of_conduction_states_at_300_K_per_cm3": 2.3e+20, "distance_to_the_next_conduction_band_of_its_spin_eV": 0.01, "hole_mass_mₑ": 2.5, "hole_masses_by_direction_mₑ": {"along a": 1.1, "along c": 3.5, "along b": 43}, "hole_mass_within_layers_mₑ": 2.2, "hole_density_of_states_mass_mₑ": 4.5, "effective_density_of_valence_states_at_300_K_per_cm3": 2.4e+20, "distance_to_the_next_valence_band_of_its_spin_eV": 0.89}, "structure": {"cell": {"a": 3.702, "b": 3.902, "c": 12.842}, "sites": [["Ti", "2a", 0, 0, 0], ["Br", "4j", 0.5, 0, 0.1413], ["F", "2d", 0.5, 0, 0.5]], "relaxed_in": "r²SCAN+U+rVV10 (U = 1.4 eV on Ti)", "starting_structure": "a calculated one, made by putting other elements into a structure from the Materials Project or the Crystallography Open Database and relaxing it with the learned potential PET-OMat"}, "ground_state": {"method": "r²SCAN+U+rVV10", "program": "dft", "energy_above_hull_meV_per_atom": 0, "magnetic_order": "antiferromagnetic"}, "notes_on_the_results": {"notes": ["Electrons: 1.38 mₑ along b, 2.83 along a and 94 along c, with a harmonic mean of 2.75. Within the layers the mass runs from 1.38 mₑ along b to 2.83 along a, with a harmonic mean of 1.85. Their density-of-states mass, with all bands and valleys, is 4.42 mₑ. At the edge's own wavevector, the next band of its spin lies 0.10 eV higher. Among the states within 0.1 eV of the edge, that vertical distance falls to about 0.01 eV.", "The magnetic cell is twice as large as the crystal's primitive cell. That folds the bands, so the next band can be the same one, brought from another wavevector.", "The remaining notes are on the crystal's structure and ground state.", "Learned potentials relaxed some other structures of this formula and put them higher, and DFT didn't calculate them, so one may still be lower."]}, "run_times": {"this_property": ["r²SCAN+U+rVV10 single point with band energies, 5 runs (8 atoms, 240 k-points, spin-polarised): from 6 s (bands at 82 k-points) to 33 s (bands at 320 k-points) on 16 vCPUs, summing to 97 s.", "BoltzTraP2, band interpolation and Boltzmann transport (8 atoms, 6 bands, 594 irreducible k-points): 10 s on 4 vCPUs (AMD EPYC).", "Together these used 27 vCPU-minutes."]}}